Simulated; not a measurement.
{"formula": "SrZrGe2O7", "space_group": "C2", "property": "orbital make-up of the electronic states", "method": {"name": "r²SCAN, with Löwdin's projections of the states", "program": "our DFT code", "known_error": "In our tests on 61 crystals, our DFT code and VASP agreed within 0.05 eV on a centre and 1 point on a share nine times in ten, but another choice of orbitals often changes a share by 10 to 60% of itself, and typically moves a centre by 0.1 eV, or by 0.3 for an early metal's d and 0.7 for a metal's p."}, "notes": ["Our DFT code projects the states on free atoms' orbitals, made orthogonal by Löwdin's method, and our own script averages over energy, so counts and shares are approximate.", "A shell's centre is the mean energy of the middle 80% of its filled states, over all its element's atoms, and its marks are the means around their 10% and 90% points. Its count includes its share of the bonds, so a formally empty shell has one too.", "What a shell has below the lowest energy that is counted, as in the 2s bands of N, O and F, is left out, so its count can be short.", "Energies are from the valence-band top, and states are counted down to −12 eV, or −17 for Ge 4s. A shell may have gaps between its marks, so its centre is a mean and needn't be a level. Weight in a distant band can pull a mark far out, and the centre too.", "The shares of the highest filled and the lowest empty state are means over any states that are degenerate with them. Those within 0.3 eV can differ, since a flatter band nearby can outweigh that state.", "The empty d shell of Sr is projected on for the shares, and not for the counts.", "The d shell of Sr is wide enough to take in part of the neighbours' states, so its weight in the filled states can be too high.", "The remaining notes are on the crystal's structure and ground state.", "The gap in r²SCAN is typically 20 to 30% too narrow, by our tests."], "caution": "Some of these results are doubtful; see the notes after them.", "structure": {"cell": {"a": 7.211, "b": 8.888, "c": 4.859, "beta": 100.09}, "sites": [["Sr", "2a", 0, 0, 0], ["Zr", "2a", 0, 0.5952, 0], ["Ge", "4c", 0.2166, 0.2725, 0.4275], ["O", "2b", 0, 0.1961, 0.5], ["O", "4c", 0.1225, 0.7788, 0.2642], ["O", "4c", 0.1776, 0.4395, 0.2353], ["O", "4c", 0.2182, 0.6301, 0.7848]], "relaxed_in": "r²SCAN", "starting_structure": "a calculated one from the Open Quantum Materials Database"}, "values": {"filled_shells": {"Zr 4d": {"electrons_per_atom": 1.7, "centre_eV": -2.84, "lower_mark_eV": -5.1, "upper_mark_eV": -1.2}, "Ge 4s": {"electrons_per_atom": 0.5, "centre_eV": -6.79, "lower_mark_eV": -7.6, "upper_mark_eV": -5.4}, "Ge 4p": {"electrons_per_atom": 1.0, "centre_eV": -3.7, "lower_mark_eV": -4.9, "upper_mark_eV": -2.1}, "O 2p": {"electrons_per_atom": 5.0, "centre_eV": -1.93, "lower_mark_eV": -4.8, "upper_mark_eV": -0.4}}, "shares_within_0.3_eV_of_the_valence_band_top_percent": {"O 2p": 96, "Sr 4d": 1, "Ge 4p": 1, "the rest": 2}, "shares_within_0.3_eV_of_the_conduction_band_bottom_percent": {"Ge 4s": 19, "O 2p": 12, "Zr 4d": 5, "Ge 4p": 3, "Sr 4d": 1, "the rest": 59}, "shares_of_the_highest_filled_state_percent": {"O 2p": 98, "the rest": 1}, "shares_of_the_lowest_empty_state_percent": {"Ge 4s": 18, "O 2p": 10, "Zr 4d": 2, "Ge 4p": 2, "Sr 4d": 1, "the rest": 66}}, "ground_state": {"method": "r²SCAN", "program": "our DFT code", "energy_above_hull_meV_per_atom": 12, "magnetic_order": "none"}, "notes_on_the_results": {"notes": ["The rest of the states lies in shells that aren't named, such as most elements' outer s, or in no orbital, as between the atoms. At the conduction-band bottom it is so large that the named shells are a poor description. Most metals' empty p shells aren't projected on, so their neighbours' counts and shares take in part of that weight."]}, "run_times": {"this_property": ["Our DFT code, r²SCAN single point with density of states, 2 runs (11 atoms, 150 k-points, 1,200-point k-mesh for the density of states): 34 to 38 s each on 16 vCPUs (AMD EPYC).", "Of these, the runs added for the analysis of the shells (methods run: r²SCAN) used 10 vCPU-minutes.", "Of these, the runs added for the analysis of the band edges (methods run: r²SCAN) used 9.1 vCPU-minutes.", "A calculation may also rest on runs that weren't added for it."]}}